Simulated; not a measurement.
{"formula": "Cs3Na2SnP3", "space_group": "Cmce", "property": "relaxed structure and formation energy", "method": {"name": "r²SCAN+rVV10", "program": "dft"}, "notes": ["A learned potential took the relaxation's first steps, and DFT finished it. No distortion of lower symmetry was looked for, except any that an order of spins or orbitals brings, so the crystal may be unstable against one.", "The values with spin–orbit coupling rest on a further run, with no atom moved. All the others leave it out.", "The hull is built from a list of measured and predicted phases of these elements, in the same method. Most of those were relaxed by a learned potential and then loosely by DFT, which in a few left the potential's cell as it was.", "A label such as Cs1 counts that element's sites, in the structure's order.", "Our list of phases has no other structure of this formula, so none was compared.", "The gap in r²SCAN+rVV10 is typically 20 to 30% too narrow, by our tests."], "values": {"formation_energy_eV_per_atom": -0.573, "energy_above_hull_meV_per_atom": 0, "cohesive_energy_eV_per_atom": 2.65, "band_gap_eV": 1.54, "gap_is_direct": false, "least_direct_gap_eV": 1.57, "density_g_per_cm3": 3.91, "volume_Å3_per_atom": 30.99, "magnetic_order": "none", "formation_energy_with_spin_orbit_eV_per_atom": -0.573, "band_gap_with_spin_orbit_eV": 1.53, "least_direct_gap_with_spin_orbit_eV": 1.56, "dimensions_of_bonding": 3, "is_polar": false, "nearest_neighbours_Å": {"Sn–P": 2.54, "Na–P": 2.89, "Cs–P": 3.54, "Cs–Na": 3.59}, "neighbours": {"Cs1": "5 P at 3.54 to 3.90 Å, 2 Na at 3.70 Å, 2 Sn at 3.92 Å and 4 Cs (2 at 4.05 and 2 at 4.11 Å) [1 more P at 4.32 Å]", "Cs2": "3 Na (1 at 3.59, 1 at 3.67 and 1 at 3.85 Å), 5 P at 3.65 to 3.80 Å, 1 Sn at 3.77 Å and 4 Cs (1 at 4.11, 1 at 4.12 and 2 at 4.16 Å) [1 more P at 4.36 Å]", "Na1": "4 P (2 at 2.89 and 2 at 2.94 Å), 2 Na at 3.27 and 3.34 Å, 2 Sn at 3.41 Å and 4 Cs (2 at 3.67 and 2 at 3.70 Å) [NaP₄ tetrahedron, angles 95 to 122°]", "Na2": "4 P (2 at 2.89 and 2 at 3.00 Å), 3 Na (1 at 3.34 and 2 at 3.41 Å), 1 Sn at 3.39 Å and 4 Cs (2 at 3.59 and 2 at 3.85 Å) [NaP₄ tetrahedron, angles 94 to 118°]", "Sn": "4 P (2 at 2.54 and 2 at 2.62 Å), 3 Na (1 at 3.39 and 2 at 3.41 Å), 1 Sn at 3.57 Å and 2 Cs at 3.77 Å [SnP₄ tetrahedron, angles 94 to 113°]", "P1": "2 Sn at 2.62 Å (86° apart), 2 Na at 2.94 Å and 5 Cs at 3.62 to 3.90 Å", "P2": "1 Sn at 2.54 Å, 3 Na (2 at 2.89 and 1 at 3.00 Å) and 5 Cs at 3.54 to 3.80 Å"}, "lowest_mixture_of_other_formulas": [{"formula": "Na3P", "space_group": "P6_3/mmc", "share_of_atoms": 0.296, "formation_energy_eV_per_atom": -0.464, "structure_is_from": "the Materials Project"}, {"formula": "Cs2P3", "space_group": "Fmmm", "share_of_atoms": 0.291, "formation_energy_eV_per_atom": -0.621, "structure_is_from": "the Materials Project"}, {"formula": "CsSn", "space_group": "I4_1/acd", "share_of_atoms": 0.222, "formation_energy_eV_per_atom": -0.445, "structure_is_from": "the Materials Project"}, {"formula": "Cs5P4", "space_group": "C2/m", "share_of_atoms": 0.191, "formation_energy_eV_per_atom": -0.573, "structure_is_from": "Alexandria"}], "energy_above_that_mixture_meV_per_atom": -47}, "structure": {"cell": {"a": 20.296, "b": 6.809, "c": 16.146}, "sites": [["Cs", "8f", 0, 0.2245, 0.1823], ["Cs", "16g", 0.1674, 0.2228, 0.8239], ["Na", "8d", 0.0805, 0, 0], ["Na", "8d", 0.2451, 0, 0], ["Sn", "8d", 0.4121, 0, 0], ["P", "8f", 0, 0.2015, 0.4164], ["P", "16g", 0.1577, 0.2192, 0.5924]], "relaxed_in": "r²SCAN+rVV10", "before_relaxation": {"source": "a calculated one from the Materials Project", "space_group": "Cmce", "cell": {"a": 20.637, "b": 6.923, "c": 16.558}, "sites": [["Cs", "8f", 0, 0.2325, 0.1787], ["Cs", "16g", 0.1671, 0.2257, 0.8273], ["Na", "8d", 0.0806, 0, 0], ["Na", "8d", 0.2459, 0, 0], ["Sn", "8d", 0.4126, 0, 0], ["P", "8f", 0, 0.2008, 0.4176], ["P", "16g", 0.1571, 0.2182, 0.5913]]}}, "notes_on_the_results": {"notes": ["Through its 4 P, Na1 shares edges with 2 Na and 2 Sn, and corners with 2 Na (Na–P–Na 116°) and 2 Sn. Through its 4 P, Na2 shares edges with 3 Na and 1 Sn, and corners with 2 Na (Na–P–Na 116°) and 2 Sn. Through its 4 P, Sn shares edges with 3 Na and 1 Sn, and corners with 4 Na. That count leaves out Cs.", "The formation energy is relative to bcc Cs, bcc Na, grey Sn and black P (measured enthalpies usually start from red P or else from white P, which lies higher).", "The relaxed crystal is itself among the listed phases, one from the Materials Project, and the Materials Project or the COD lists a sample in its space group.", "No moments survive from a start with parallel spins.", "The band gap is indirect, from the zone-boundary point k = (1, 0, 0) to Γ. The least direct gap lies at Γ. Here k is in the reciprocal axes of the conventional cell."], "on_the_method": {"known_error": "On compounds with a large volume per atom in our tests, it missed measured formation enthalpies by 0.06 eV per atom and volumes by 1.7% on average. Its competing phases and elements may have used any of our builds. Put on one zero, their energies agreed within 0.13 meV per atom in nine of ten, but about one magnetic run in fifty ended in another state."}}, "run_times": {"relaxation_and_ground_state": ["The learned potential PET-MAD, first guess at the structure, which DFT may not use (36 atoms): 12 s on 4 vCPUs (AMD EPYC).", "r²SCAN+rVV10 single point, 2 runs (36 atoms): 19 s (12 k-points, spin-polarised) and 19 s (48 k-points) on 16 vCPUs (AMD EPYC).", "r²SCAN+rVV10 single point (36 atoms, 6 k-points): 18 s on 4 vCPUs (AMD EPYC).", "r²SCAN+rVV10 relaxation (36 atoms, 12 k-points, 5 steps): 18 s on 16 vCPUs (AMD EPYC).", "r²SCAN+rVV10 single point with band energies, 2 runs (36 atoms, 12 k-points): 14 s (bands at 9 k-points) and 16 s (bands at 17 k-points) on 16 vCPUs (AMD EPYC).", "r²SCAN+rVV10+SOC single point with band energies (36 atoms, 6 k-points, bands at 12 k-points): 46 s on 16 vCPUs (AMD EPYC).", "Together these used 37 vCPU-minutes."]}}